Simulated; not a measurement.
{"series": "MoBr4* + Si* → MoBr3* + SiBr* on Mo(110)", "what_changes": "the layer that covers the face", "about": "These values are gathered from the members' own records, and the series may have further members that aren't given here. A pair of members is compared in the methods that have both. The methods disagree on it if two put it in opposite orders, each by more than any stated margin, and it's otherwise too close to tell if one is within that margin. Signs are counted likewise. A percentage is null where the mean size is within the margin. Agreement between methods doesn't show that they're right.", "quantities": [{"quantity": "the top above the reactants, in eV", "methods_and_checks": ["Plane-wave PAW DFT. rev-vdW-DF2 made the structures and vibrations, from starts that learned potentials proposed, and r²SCAN+rVV10, optB88-vdW and RPBE are single points on those structures. optB88-vdW is close kin to rev-vdW-DF2, so their agreement shows little. RPBE has no dispersion, so it binds large fragments too weakly, to the slab and to each other. A star marks what is adsorbed. Energies are electronic, with no zero-point energy unless they say so. PET-MAD ran with D3 dispersion. A covered cell keeps its whole layer, and no barrier to getting through that is counted. Against 15 barriers of small molecules on Ru, Rh, Ir and NiAl, derived from measurements (three are those of functionals that match molecular beams, one of them RPBE), the mean absolute error was 0.41 eV (46% of the mean size) in rev-vdW-DF2, 0.50 (55%) in r²SCAN+rVV10, 0.35 (39%) in optB88-vdW and 0.16 (18%) in RPBE. On average rev-vdW-DF2 put the 7 from the gas 0.56 eV (77%) too low, the 5 splittings on the surface 0.29 eV (31%) too low and the 3 recombinations 0.28 eV (22%) too high. In rev-vdW-DF2, 29 differences between them of over 0.2 eV (0.87 on average) were 58% off, and 86% had the right sign. So rev-vdW-DF2 missed our pass mark (0.2 eV and 25%, with differences under 50% off and 85% right in sign). RPBE met it. Trends between faces are barely tested. No measured case had a halogen, a precursor or a large ligand, or was on Mo or a silicide. That check is of clean faces. Among spectators only two values were checked, water's binding among O on Ru and CO's barrier to burning among O on Rh (with 0.44 of a layer, against the measured 0.5), and the mean absolute error was 0.18 eV (20% of the mean size) in rev-vdW-DF2, 0.33 (37%) in r²SCAN+rVV10, 0.18 (21%) in optB88-vdW and 0.27 (30%) in RPBE. These are too few for a pass."], "members": [{"member": "none", "note": "On the lowest proposed path DFT couldn't converge this step's saddle, so the barrier is only an estimate, which may be too high or too low.", "rev-vdW-DF2": 1.58, "r²SCAN+rVV10": 1.76, "optB88-vdW": 1.57, "RPBE": 1.52}, {"member": "Si*, 12 in the cell, or 10.7 a nm²", "note": "The Mo–Br distance is already 3.46 Å in the minimum before this saddle, which is past what counts as a bond. Its own record lists doubts.", "rev-vdW-DF2": 0.35, "r²SCAN+rVV10": 0.33, "optB88-vdW": 0.35, "RPBE": 0.43}], "agreement": {"margin": 0.05, "all methods but RPBE": {"on_each_member's_sign": {"agree": 2, "disagree": 0}, "on_each_pair's_order": {"agree": 1, "disagree": 0}}, "all methods": {"on_each_member's_sign": {"agree": 2, "disagree": 0}, "on_each_pair's_order": {"agree": 1, "disagree": 0}}, "r²SCAN+rVV10 against rev-vdW-DF2": {"on_each_member's_sign": {"agree": 2, "disagree": 0}, "on_each_pair's_order": {"agree": 1, "disagree": 0}, "mean_difference": 0.08, "mean_absolute_difference_as_percent_of_the_mean_size": 10.4, "mean_absolute_difference_in_changes_between_members_as_percent_of_their_mean_size": 16.3}, "optB88-vdW against rev-vdW-DF2": {"on_each_member's_sign": {"agree": 2, "disagree": 0}, "on_each_pair's_order": {"agree": 1, "disagree": 0}, "mean_difference": -0.005, "mean_absolute_difference_as_percent_of_the_mean_size": 0.5, "mean_absolute_difference_in_changes_between_members_as_percent_of_their_mean_size": 0.8}, "RPBE against rev-vdW-DF2": {"on_each_member's_sign": {"agree": 2, "disagree": 0}, "on_each_pair's_order": {"agree": 1, "disagree": 0}, "mean_difference": 0.01, "mean_absolute_difference_as_percent_of_the_mean_size": 7.3, "mean_absolute_difference_in_changes_between_members_as_percent_of_their_mean_size": 11.4}}}]}